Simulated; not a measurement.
{"formula": "HgS", "space_group": "F-43m", "property": "Seebeck coefficient against doping and temperature", "of": {"carriers": "electrons"}, "method": {"name": "Boltzmann equation at a constant relaxation time, on r²SCAN's bands with spin–orbit coupling and without rVV10", "program": "The DFT code and BoltzTraP2 26.3.1", "known_error": "In our tests on six undoped semimetals at 300 K, it had the wrong sign in four, and missed the measured coefficients by 9 to 177 μV/K. In later tests with the DFT code on ScAs and WSi₂, whose bands overlap by over 1 eV, it had the right signs, and missed their small coefficients by up to 7 μV/K. In our tests on 18 doped crystals with gaps under 1 eV in r²SCAN, it missed 76 measured coefficients by 24 μV/K in the median, and nine in ten by under 100."}, "notes": ["BoltzTraP2 interpolated the bands from 131 k-points that symmetry leaves distinct, and misses further points near the edges by about 3 meV.", "The undoped values hang on the gap, and the coefficient above all on the assumption that electrons and holes have the same relaxation time.", "Each mass is that of one parabolic band with as many electrons and the same conductivity or Seebeck coefficient. Those are of the electrons alone, and count the undoped crystal's own among them.", "While one sign of carrier conducts, the coefficient depends on how the relaxation time changes with energy, and not on its length. The second set of values has scattering in proportion to the density of states, which in doped crystals missed measurements by more, nearly always falling short, and sometimes had the wrong sign.", "Doping only moves the Fermi level in the static crystal's bands, which is crude at 10²¹ per cm³. Phonon drag and polarons are left out, and whether the crystal can be so doped or so heated isn't calculated.", "The remaining notes are on the crystal's structure and ground state.", "A real form can lie above another if it is made at high pressure or temperature. DFT can also misrank two forms, as r²SCAN puts rutile above anatase, and hcp Co above bcc."], "caution": "Some of these results are doubtful; see the notes after them.", "structure": {"cell": {"a": 5.895}, "sites": [["Hg", "4a", 0, 0, 0], ["S", "4c", 0.25, 0.25, 0.25]], "relaxed_in": "r²SCAN+rVV10", "starting_structure": "a measured one from the Crystallography Open Database"}, "values": {"net_doping_per_cm3": [1e+18, 1e+19, 1e+20, 1e+21], "seebeck_coefficient_microvolt_per_K": {"300 K": [-86, -51, null, null], "600 K": [-55, -78, null, null], "900 K": [-40, -63, null, null]}, "seebeck_coefficient_with_scattering_by_density_of_states_microvolt_per_K": {"300 K": [-83, -11, null, null], "600 K": [-58, -32, null, null], "900 K": [-47, -37, null, null]}, "conductivity_over_relaxation_time_1e18_per_ohm_m_s": {"300 K": [0.73, 2.6, null, null], "600 K": [2.0, 2.8, null, null], "900 K": [3.6, 4.0, null, null]}, "undoped_seebeck_coefficient_microvolt_per_K": {"300 K": -75, "600 K": -49, "900 K": -37}, "undoped_seebeck_coefficient_with_scattering_by_density_of_states_microvolt_per_K": {"300 K": -98, "600 K": -61, "900 K": -48}, "undoped_conductivity_over_relaxation_time_1e18_per_ohm_m_s": {"300 K": 0.62, "600 K": 1.9, "900 K": 3.5}, "undoped_carriers_of_each_sign_per_cm3": {"300 K": 1.6e+18, "600 K": 6.5e+18, "900 K": 1.5e+19}, "fermi_level_above_the_conduction_band_bottom_eV": {"300 K": [0.06, 0.18, null, null], "600 K": [0.12, 0.18, null, null], "900 K": [0.19, 0.22, null, null]}, "conductivity_mass_in_electron_masses": {"300 K": [0.085, 0.11, null, null], "600 K": [0.11, 0.12, null, null], "900 K": [0.14, 0.15, null, null]}, "seebeck_mass_in_electron_masses": {"300 K": [0.075, 0.08, null, null], "600 K": [0.083, 0.088, null, null], "900 K": [0.099, 0.1, null, null]}, "highest_power_factor_over_relaxation_time_1e10_W_per_m_K2_s": {"300 K": 0.78, "600 K": 2.2, "900 K": 4.7}, "doping_at_that_power_factor_per_cm3": {"300 K": 4e+18, "600 K": 4e+19, "900 K": 9e+19}, "seebeck_coefficient_at_that_power_factor_microvolt_per_K": {"300 K": -80, "600 K": -56, "900 K": -65}, "gap_of_these_bands_eV": 0.03}, "ground_state": {"method": "r²SCAN+rVV10", "program": "dft", "energy_above_hull_meV_per_atom": 42, "magnetic_order": "none"}, "notes_on_the_results": {"notes": ["The undoped crystal's own electrons and holes change the coefficient by 10 μV/K or more up to 10¹⁸ per cm³ at 300 K, up to 10¹⁹ at 600 K and up to 10¹⁹ at 900 K, and the second set's often at heavier doping and lower temperature too. Those values hang on the gap, and on giving electrons and holes the same relaxation time. r²SCAN usually makes a gap too narrow. HSE06 gives these bands a gap of 0.37 eV.", "The bands have a gap of 0.03 eV, against a gap or overlap of under 0.05 eV without spin–orbit coupling. A narrow gap or an overlap can change much with the method, and these results with it.", "Within 0.3 eV of their bottom, the conduction bands have minima at Γ (one valley).", "If the real crystal has a gap, even HSE06 may leave it too narrow or closed, since the structure was relaxed without one, which can move the bonds that set it.", "A null Seebeck coefficient at one doping is where the Fermi level would lie over 0.5 eV beyond the gap, which wasn't calculated.", "The highest power factor is sought among the dopings of 10¹⁷ to 10²¹ per cm³ that give the coefficient the carriers' own sign, and leave the Fermi level within 0.5 eV of the gap. At 900 K it is still rising at one of those limits. At 300, 600 and 900 K its coefficient is under 100 μV/K in size, so the carriers' own conduction of heat would leave a poor thermoelectric.", "The remaining notes are on the crystal's structure and ground state.", "The crystal lies 42 meV per atom above another structure of this formula, a measured one (COD 9012082) in space group P3_221.", "The ground state's bands, in r²SCAN+rVV10, touch or overlap only slightly, and that functional can close a real gap."]}, "run_times": {"this_property": ["r²SCAN single point, 2 runs (2 atoms): 3 s (6×6×6 k-mesh) and 6 s (16×16×16 k-mesh) on 4 vCPUs (AMD EPYC).", "r²SCAN single point with band energies, 3 runs (2 atoms, 1,024 k-points): from 3 s (bands at 2 k-points) to 8 s (bands at 413 k-points) on 4 vCPUs (AMD EPYC), summing to 17 s.", "r²SCAN+SOC single point with band energies, 4 runs (2 atoms, 1,024 k-points): from 7 s (bands at 35 k-points) to 7 s (bands at 10 k-points) on 4 vCPUs (AMD EPYC), summing to 28 s.", "BoltzTraP2, band interpolation and Boltzmann transport (2 atoms, 8 bands, 131 irreducible k-points): 19 s on 4 vCPUs (AMD EPYC).", "BoltzTraP2, band interpolation and search for valleys (2 atoms, 8 bands, 131 irreducible k-points): 29 s on 4 vCPUs (AMD EPYC).", "Together these used 6.8 vCPU-minutes."]}}